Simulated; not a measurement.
{"formula": "PbC4NH5S2", "space_group": "P-1", "property": "infrared spectrum", "method": {"name": "r²SCAN, from the harmonic vibrations at Γ and the Born charges", "program": "dft", "known_error": "In our tests of r²SCAN on 200 measured infrared and Raman lines of 41 crystals, half of the frequencies were within 1.6% and nine in ten within 7%, soft ones worst, but no intensity was compared with a measurement."}, "notes": ["By symmetry, the optical modes are 39Ag, seen in Raman spectra alone; and 36Au, seen in infrared spectra alone.", "Only a few kinds of bond are examined in naming a mode's motion, so it may also stretch others.", "The lines are at their harmonic, transverse frequencies. Stability away from Γ wasn't calculated. Intensities are areas, averaged over directions and for a mole of the formula as it's written. A relative one has the largest as 100, and is null where symmetry forbids the line. Only the main shares of the kinetic energy are given.", "Harmonic stretches of bonds to H lie several per cent above the real ones.", "The values leave out spin–orbit coupling.", "The remaining notes are on the crystal's structure and ground state.", "The gap in r²SCAN is typically 20 to 30% too narrow, by our tests.", "With spin–orbit coupling a gap in r²SCAN is usually too narrow, so it needn't be nearer the real one than the gap without."], "caution": "Some of these results are doubtful; see the notes after them.", "values": {"infrared_active_lines": 36, "strongest_line_cm-1": 1002, "its_intensity_km_per_mol": 400, "total_intensity_km_per_mol": 2296, "highest_polar_longitudinal_frequency_cm-1": 3474, "lines": [{"frequency_cm-1": 39, "symmetry": "Ag", "relative_intensity": null, "raman_active": true, "kinetic_energy": "Pb 89%"}, {"frequency_cm-1": 60, "symmetry": "Ag", "relative_intensity": null, "raman_active": true, "kinetic_energy": "Pb 90%"}, {"frequency_cm-1": 71, "symmetry": "Au", "relative_intensity": 31, "raman_active": false, "kinetic_energy": "Pb 35%, S 30%, C 28%"}, {"frequency_cm-1": 73, "symmetry": "Ag", "relative_intensity": null, "raman_active": true, "kinetic_energy": "Pb 95%"}, {"frequency_cm-1": 89, "symmetry": "Au", "relative_intensity": 6, "raman_active": false, "kinetic_energy": "C 40%, Pb 25%, S 19%"}, {"frequency_cm-1": 95, "symmetry": "Ag", "relative_intensity": null, "raman_active": true, "kinetic_energy": "S 80%", "motion": "turns C₆H₂S₄ groups"}, {"frequency_cm-1": 112, "symmetry": "Au", "relative_intensity": 6, "raman_active": false, "kinetic_energy": "C 44%, N 25%", "motion": "shifts C₂H₈N₂ groups"}, {"frequency_cm-1": 122, "symmetry": "Au", "relative_intensity": 21, "raman_active": false, "kinetic_energy": "S 49%, C 22%, N 18%"}, {"frequency_cm-1": 136, "symmetry": "Au", "relative_intensity": 23, "raman_active": false, "kinetic_energy": "C 32%, S 24%, Pb 21%"}, {"frequency_cm-1": 138, "symmetry": "Ag", "relative_intensity": null, "raman_active": true, "kinetic_energy": "N 45%, S 29%, H 16%", "motion": "turns C₂H₈N₂ groups"}, {"frequency_cm-1": 158, "symmetry": "Ag", "relative_intensity": null, "raman_active": true, "kinetic_energy": "S 57%, C 23%", "motion": "turns C₆H₂S₄ groups"}, {"frequency_cm-1": 160, "symmetry": "Au", "relative_intensity": 11, "raman_active": false, "kinetic_energy": "S 44%, C 28%, N 19%"}, {"frequency_cm-1": 164, "symmetry": "Ag", "relative_intensity": null, "raman_active": true, "kinetic_energy": "S 68%", "motion": "turns C₆H₂S₄ groups"}, {"frequency_cm-1": 171, "symmetry": "Au", "relative_intensity": 4, "raman_active": false, "kinetic_energy": "C 46%, S 22%, N 20%"}, {"frequency_cm-1": 183, "symmetry": "Ag", "relative_intensity": null, "raman_active": true, "kinetic_energy": "N 61%", "motion": "turns C₂H₈N₂ groups"}, {"frequency_cm-1": 190, "symmetry": "Au", "relative_intensity": 10, "raman_active": false, "kinetic_energy": "S 57%, C 22%", "motion": "bends C₆H₂S₄ groups"}, {"frequency_cm-1": 221, "symmetry": "Ag", "relative_intensity": null, "raman_active": true, "kinetic_energy": "H 57%, C 42%", "motion": "turns C₂H₈N₂ groups"}, {"frequency_cm-1": 225, "symmetry": "Au", "relative_intensity": 5, "raman_active": false, "kinetic_energy": "C 45%, H 34%", "motion": "bends C₂H₈N₂ groups"}, {"frequency_cm-1": 251, "symmetry": "Ag", "relative_intensity": null, "raman_active": true, "kinetic_energy": "C 60%, S 31%", "motion": "bends C₆H₂S₄ groups"}, {"frequency_cm-1": 256, "symmetry": "Au", "relative_intensity": 5, "raman_active": false, "kinetic_energy": "S 88%", "motion": "bends C₆H₂S₄ groups"}, {"frequency_cm-1": 276, "symmetry": "Ag", "relative_intensity": null, "raman_active": true, "kinetic_energy": "S 92%", "motion": "bends C₆H₂S₄ groups"}, {"frequency_cm-1": 304, "symmetry": "Au", "relative_intensity": 7, "raman_active": false, "kinetic_energy": "S 90%", "motion": "bends C₆H₂S₄ groups"}, {"frequency_cm-1": 329, "symmetry": "Ag", "relative_intensity": null, "raman_active": true, "kinetic_energy": "S 84%, C 16%", "motion": "bends C₆H₂S₄ groups"}, {"frequency_cm-1": 361, "symmetry": "Au", "relative_intensity": 3, "raman_active": false, "kinetic_energy": "N 48%, C 25%, H 24%", "motion": "bends C₂H₈N₂ groups"}, {"frequency_cm-1": 374, "symmetry": "Ag", "relative_intensity": null, "raman_active": true, "kinetic_energy": "C 67%, S 32%", "motion": "bends C₆H₂S₄ groups"}, {"frequency_cm-1": 378, "symmetry": "Ag", "relative_intensity": null, "raman_active": true, "kinetic_energy": "S 69%, C 30%", "motion": "bends C₆H₂S₄ groups"}, {"frequency_cm-1": 455, "symmetry": "Au", "relative_intensity": 1, "raman_active": false, "kinetic_energy": "C 74%, H 24%", "motion": "bends C₆H₂S₄ groups"}, {"frequency_cm-1": 503, "symmetry": "Ag", "relative_intensity": null, "raman_active": true, "kinetic_energy": "N 59%, H 25%, C 15%", "motion": "bends C₂H₈N₂ groups"}, {"frequency_cm-1": 518, "symmetry": "Au", "relative_intensity": 2, "raman_active": false, "kinetic_energy": "S 55%, C 42%", "motion": "bends C₆H₂S₄ groups"}, {"frequency_cm-1": 522, "symmetry": "Ag", "relative_intensity": null, "raman_active": true, "kinetic_energy": "C 69%, S 15%", "motion": "bends C₆H₂S₄ groups"}, {"frequency_cm-1": 523, "symmetry": "Au", "relative_intensity": 18, "raman_active": false, "kinetic_energy": "H 87%", "motion": "bends C₂H₈N₂ groups"}, {"frequency_cm-1": 528, "symmetry": "Ag", "relative_intensity": null, "raman_active": true, "kinetic_energy": "H 80%", "motion": "bends C₂H₈N₂ groups"}, {"frequency_cm-1": 617, "symmetry": "Au", "relative_intensity": 0, "raman_active": false, "kinetic_energy": "C 91%", "motion": "bends C₆H₂S₄ groups"}, {"frequency_cm-1": 626, "symmetry": "Au", "relative_intensity": 20, "raman_active": false, "kinetic_energy": "C 62%, S 34%", "motion": "stretches C–S"}, {"frequency_cm-1": 688, "symmetry": "Ag", "relative_intensity": null, "raman_active": true, "kinetic_energy": "C 90%", "motion": "stretches C–S"}, {"frequency_cm-1": 717, "symmetry": "Ag", "relative_intensity": null, "raman_active": true, "kinetic_energy": "C 87%", "motion": "bends C₆H₂S₄ groups"}, {"frequency_cm-1": 776, "symmetry": "Au", "relative_intensity": 4, "raman_active": false, "kinetic_energy": "H 91%", "motion": "bends C₂H₈N₂ groups"}, {"frequency_cm-1": 855, "symmetry": "Ag", "relative_intensity": null, "raman_active": true, "kinetic_energy": "C 86%", "motion": "stretches C–S"}, {"frequency_cm-1": 901, "symmetry": "Ag", "relative_intensity": null, "raman_active": true, "kinetic_energy": "H 74%, C 26%", "motion": "bends C₆H₂S₄ groups"}, {"frequency_cm-1": 913, "symmetry": "Au", "relative_intensity": 4, "raman_active": false, "kinetic_energy": "H 73%, C 27%", "motion": "bends C₆H₂S₄ groups"}, {"frequency_cm-1": 957, "symmetry": "Ag", "relative_intensity": null, "raman_active": true, "kinetic_energy": "H 45%, C 35%, N 21%"}, {"frequency_cm-1": 983, "symmetry": "Ag", "relative_intensity": null, "raman_active": true, "kinetic_energy": "H 82%, C 17%", "motion": "bends C₂H₈N₂ groups"}, {"frequency_cm-1": 1002, "symmetry": "Au", "relative_intensity": 100, "raman_active": false, "kinetic_energy": "H 45%, N 39%, C 16%"}, {"frequency_cm-1": 1054, "symmetry": "Ag", "relative_intensity": null, "raman_active": true, "kinetic_energy": "C 60%, H 22%, N 19%"}, {"frequency_cm-1": 1066, "symmetry": "Au", "relative_intensity": 13, "raman_active": false, "kinetic_energy": "C 92%", "motion": "stretches C–S"}, {"frequency_cm-1": 1076, "symmetry": "Au", "relative_intensity": 3, "raman_active": false, "kinetic_energy": "H 54%, C 31%", "motion": "bends C₂H₈N₂ groups"}, {"frequency_cm-1": 1107, "symmetry": "Au", "relative_intensity": 0, "raman_active": false, "kinetic_energy": "H 91%", "motion": "bends C₂H₈N₂ groups"}, {"frequency_cm-1": 1118, "symmetry": "Ag", "relative_intensity": null, "raman_active": true, "kinetic_energy": "C 95%", "motion": "stretches C–C symmetrically"}, {"frequency_cm-1": 1120, "symmetry": "Au", "relative_intensity": 30, "raman_active": false, "kinetic_energy": "H 50%, C 49%"}, {"frequency_cm-1": 1130, "symmetry": "Ag", "relative_intensity": null, "raman_active": true, "kinetic_energy": "H 45%, C 39%, N 16%", "motion": "bends C₂H₈N₂ groups"}, {"frequency_cm-1": 1267, "symmetry": "Ag", "relative_intensity": null, "raman_active": true, "kinetic_energy": "H 79%, C 21%", "motion": "bends C₆H₂S₄ groups"}, {"frequency_cm-1": 1278, "symmetry": "Au", "relative_intensity": 19, "raman_active": false, "kinetic_energy": "C 97%", "motion": "stretches C–C"}, {"frequency_cm-1": 1291, "symmetry": "Au", "relative_intensity": 15, "raman_active": false, "kinetic_energy": "C 95%", "motion": "stretches C–C antisymmetrically"}, {"frequency_cm-1": 1305, "symmetry": "Ag", "relative_intensity": null, "raman_active": true, "kinetic_energy": "H 73%, C 25%", "motion": "bends C₂H₈N₂ groups"}, {"frequency_cm-1": 1334, "symmetry": "Au", "relative_intensity": 5, "raman_active": false, "kinetic_energy": "H 80%, C 17%", "motion": "bends C₂H₈N₂ groups"}, {"frequency_cm-1": 1375, "symmetry": "Ag", "relative_intensity": null, "raman_active": true, "kinetic_energy": "H 90%", "motion": "bends C₂H₈N₂ groups"}, {"frequency_cm-1": 1394, "symmetry": "Ag", "relative_intensity": null, "raman_active": true, "kinetic_energy": "H 74%, C 25%", "motion": "bends C₂H₈N₂ groups"}, {"frequency_cm-1": 1399, "symmetry": "Au", "relative_intensity": 0, "raman_active": false, "kinetic_energy": "H 83%", "motion": "bends C₂H₈N₂ groups"}, {"frequency_cm-1": 1440, "symmetry": "Au", "relative_intensity": 56, "raman_active": false, "kinetic_energy": "C 60%, H 40%", "motion": "stretches C–C"}, {"frequency_cm-1": 1475, "symmetry": "Ag", "relative_intensity": null, "raman_active": true, "kinetic_energy": "H 91%", "motion": "bends C₂H₈N₂ groups"}, {"frequency_cm-1": 1484, "symmetry": "Ag", "relative_intensity": null, "raman_active": true, "kinetic_energy": "C 97%", "motion": "stretches C–C"}, {"frequency_cm-1": 1489, "symmetry": "Au", "relative_intensity": 4, "raman_active": false, "kinetic_energy": "H 92%", "motion": "bends C₂H₈N₂ groups"}, {"frequency_cm-1": 1536, "symmetry": "Ag", "relative_intensity": null, "raman_active": true, "kinetic_energy": "C 89%", "motion": "stretches C–C"}, {"frequency_cm-1": 1633, "symmetry": "Ag", "relative_intensity": null, "raman_active": true, "kinetic_energy": "H 93%", "motion": "bends C₂H₈N₂ groups"}, {"frequency_cm-1": 1634, "symmetry": "Au", "relative_intensity": 16, "raman_active": false, "kinetic_energy": "H 93%", "motion": "bends C₂H₈N₂ groups"}, {"frequency_cm-1": 3023, "symmetry": "Ag", "relative_intensity": null, "raman_active": true, "kinetic_energy": "H 95%", "motion": "stretches C–H symmetrically"}, {"frequency_cm-1": 3037, "symmetry": "Au", "relative_intensity": 14, "raman_active": false, "kinetic_energy": "H 95%", "motion": "stretches C–H symmetrically"}, {"frequency_cm-1": 3066, "symmetry": "Ag", "relative_intensity": null, "raman_active": true, "kinetic_energy": "H 91%", "motion": "stretches C–H antisymmetrically"}, {"frequency_cm-1": 3089, "symmetry": "Au", "relative_intensity": 7, "raman_active": false, "kinetic_energy": "H 90%", "motion": "stretches C–H antisymmetrically"}, {"frequency_cm-1": 3155, "symmetry": "Au", "relative_intensity": 0, "raman_active": false, "kinetic_energy": "H 92%", "motion": "stretches C–H"}, {"frequency_cm-1": 3156, "symmetry": "Ag", "relative_intensity": null, "raman_active": true, "kinetic_energy": "H 92%", "motion": "stretches C–H"}, {"frequency_cm-1": 3391, "symmetry": "Au", "relative_intensity": 15, "raman_active": false, "kinetic_energy": "H 96%", "motion": "stretches N–H symmetrically"}, {"frequency_cm-1": 3392, "symmetry": "Ag", "relative_intensity": null, "raman_active": true, "kinetic_energy": "H 96%", "motion": "stretches N–H symmetrically"}, {"frequency_cm-1": 3470, "symmetry": "Au", "relative_intensity": 93, "raman_active": false, "kinetic_energy": "H 91%", "motion": "stretches N–H antisymmetrically"}, {"frequency_cm-1": 3471, "symmetry": "Ag", "relative_intensity": null, "raman_active": true, "kinetic_energy": "H 91%", "motion": "stretches N–H antisymmetrically"}]}, "structure": {"cell": {"a": 7.124, "b": 7.154, "c": 8.421, "alpha": 85.14, "beta": 65.92, "gamma": 61.74}, "sites": [["N", "2i", 0.1022, -0.1463, 0.2782], ["H", "2i", -0.0009, -0.0292, 0.2272], ["H", "2i", 0.0979, 0.7627, 0.5215], ["H", "2i", 0.1808, 0.0696, 0.4775], ["H", "2i", 0.2617, 0.8484, 0.2251], ["H", "2i", 0.4815, 0.1805, 0.4403], ["Pb", "2i", 0.1791, 0.4907, 0.1357], ["C", "2i", 0.0004, 0.0974, 0.5303], ["C", "2i", 0.4073, 0.4009, 0.6423], ["C", "2i", 0.4182, 0.5849, 0.6752], ["C", "2i", 0.4871, 0.3228, 0.4675], ["S", "2i", 0.3089, 0.2586, 0.8086], ["S", "2i", 0.313, 0.7141, 0.8857]], "relaxed_in": "r²SCAN", "starting_structure": "a measured one from the Crystallography Open Database"}, "ground_state": {"method": "r²SCAN", "program": "dft", "energy_above_hull_meV_per_atom": 148, "magnetic_order": "none"}, "notes_on_the_results": {"notes": ["The second strongest line, at 3470 cm⁻¹, is 93% as strong as the strongest, so a small error could make them change places.", "The Born charges, as means over directions and each element's atoms, are −1.03 for N, 0.14 for H, 2.80 for Pb, 0.11 for C and −1.45 for S. A line's dipole needn't follow from the mean Born charges, since their principal values run from −1.92 to −0.57 for N, from −0.17 to 0.54 for H, from 1.60 to 3.80 for Pb, from −0.78 to 1.46 for C and from −2.21 to −0.63 for S.", "The remaining notes are on the crystal's structure and ground state.", "The crystal's relaxation moved far from the starting structure.", "Its cell's c ends 7% longer than in the measured structure from which it began, which is beyond the usual error."]}, "run_times": {"this_property": ["r²SCAN DFPT Γ-point phonons, permittivity and Born charges with their ground state (26 atoms, 48 k-points, further k-points of its own for the field's response): 1.9 min on 16 vCPUs (Intel Xeon).", "r²SCAN DFPT Γ-point phonons with their ground state (26 atoms, 180 k-points): 3.5 min on 16 vCPUs (Intel Xeon).", "Together these used 86 vCPU-minutes."]}}